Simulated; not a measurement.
{"formula": "CaMg4Ga2", "space_group": "Cmmm", "property": "Bader charges", "method": {"name": "r²SCAN, with Bader's analysis of the density", "program": "our DFT code", "known_error": "In our tests on over 100 crystals, our DFT code's and VASP's mean charges of an element differed by 0.01 e in the median, and by about 0.3 e at most, in perchlorates, where our DFT code's match a calculation with all the electrons."}, "notes": ["Sites are numbered by element in the order of the structure's list, and are given only where an element's atoms differ by 0.05 e or more.", "A Bader charge is not an oxidation state: in a salt it's usually smaller, and in an alloy it also counts how the atoms share the space.", "Our own script averages the atoms' charges, and gives any maximum of the density on a bond between two like atoms of a non-metal or metalloid to those atoms.", "Electrons between the atoms, as in an electride, count as an atom's unless the density has a maximum there."], "structure": {"cell": {"a": 4.452, "b": 16.022, "c": 4.456}, "sites": [["Ca", "2a", 0, 0, 0], ["Mg", "4i", 0, 0.3219, 0], ["Mg", "4j", 0, 0.1775, 0.5], ["Ga", "4j", 0, 0.4238, 0.5]], "relaxed_in": "r²SCAN", "starting_structure": "a calculated one from the Alexandria database"}, "values": {"mean_charges_e": {"Ca": 1.39, "Mg": 0.84, "Ga": -2.38}, "charges_of_unlike_sites_e": {"Mg1": 0.66, "Mg2": 1.03}, "mean_basin_volumes_Å3": {"Ca": 16.0, "Mg": 14.3, "Ga": 42.8}}, "ground_state": {"method": "r²SCAN", "program": "our DFT code", "energy_above_hull_meV_per_atom": 12, "magnetic_order": "none"}, "run_times": {"this_property": ["Our DFT code, r²SCAN single point with Bader charges (7 atoms, 540 k-points): 21 s on 4 vCPUs (AMD EPYC)."]}}